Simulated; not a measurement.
{"formula": "La6RuSn2", "space_group": "P-62m", "property": "plasma frequency and Fermi velocity", "method": {"name": "r²SCAN", "program": "The DFT code and BoltzTraP2 26.3.1", "known_error": "In our tests on 28 metals, its plasma frequencies missed the measured ones by 13% in the median and were mostly too high, most of all in the magnets Fe and FeSn, at 1.7 and 2.6 times the measured."}, "notes": ["BoltzTraP2 interpolated the bands from 450 irreducible k-points. The sums over the Fermi surface are at 300 K, without spin–orbit coupling. The plasma frequency is Drude's, unscreened. All electrons are taken to have one mean free path λ, which isn't calculated. Correlations that make electrons heavier are left out.", "These are the figures of the magnetic order that is given, and can change much with that order.", "The remaining notes are on the crystal's structure and ground state.", "r²SCAN can give a metal moments that are too large, or that the real one lacks, and can choose the wrong order."], "values": {"plasma_frequency_eV": 2.06, "rms_fermi_velocity_1e5_m_per_s": 2.09, "resistivity_times_mean_free_path_1e-16_ohm_m2": 27.7, "lowest_plasma_frequency_eV": 1.9, "highest_plasma_frequency_eV": 2.35, "resistivity_times_mean_free_path_along_best_axis_1e-16_ohm_m2": 21.9, "resistivity_times_mean_free_path_along_worst_axis_1e-16_ohm_m2": 32.0, "spin_polarisation_of_current_percent": 11}, "structure": {"cell": {"a": 8.46, "c": 4.559}, "sites": [["La", "3f", 0.4183, 0, 0], ["La", "3g", 0.774, 0, 0.5], ["Ru", "1a", 0, 0, 0], ["Sn", "2d", "1/3", "2/3", 0.5]], "relaxed_in": "r²SCAN", "starting_structure": "a calculated one from the Alexandria database"}, "ground_state": {"method": "r²SCAN", "program": "dft", "energy_above_hull_meV_per_atom": 58, "magnetic_order": "ferromagnetic", "kind_of_order_is_decided_in_this_method": false}, "notes_on_the_results": {"notes": ["The plasma frequency is 1.90 eV in the ab plane and 2.35 along c, with a root mean square of 2.06.", "The resistivity times λ is 32.0 × 10⁻¹⁶ Ω m² in the ab plane and 21.9 along c, with a harmonic mean of 27.7.", "The mean plasma frequency is 1.53 eV for the majority spin and 1.38 eV for the minority spin, which add in squares. In these sums the two spins have 0.73 and 0.44 states per eV and atom, with root-mean-square velocities of 1.96 and 2.29 × 10⁵ m/s. With one relaxation time, the current's spin polarisation is 11%, in favour of the majority spin."]}, "run_times": {"this_property": ["r²SCAN single point with band energies, 7 runs (9 atoms, 396 k-points, spin-polarised): from 57 s (bands at 42 k-points) to 1.7 min (bands at 320 k-points) on 16 vCPUs (AMD EPYC), summing to 9.5 min.", "BoltzTraP2, band interpolation and Boltzmann transport, 4 runs (9 atoms, 14 bands): from 4 s (42 irreducible k-points) to 8 s (176 irreducible k-points) on 4 vCPUs, summing to 24 s.", "Together these used 2.6 vCPU-hours."]}}